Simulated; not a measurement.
{"formula": "BaBr2", "space_group": "Pnma", "property": "relaxed structure and ground state", "method": {"name": "vdW-DF2", "program": "VASP 6.6.1", "in_general": "The crystal is relaxed with density functional theory in VASP, a plane-wave PAW code, using vdW-DF2, a nonlocal van der Waals functional, with spin. DFT starts from a learned potential's guess (PET-MAD or PET-OMat) where that lies near the starting structure, and from the starting structure too where the guess goes far. A few collinear magnetic orders are tried wherever a moment survives, and the relaxation keeps the starting symmetry unless such an order lowers it. All this is at 0 K, for perfectly ordered crystals, without zero-point energy, spin–orbit coupling or a Hubbard U. VASP gives the energies, forces and stresses, and our own optimiser moves the atoms and the cell, with the stress corrected for the finite cutoff."}, "values": {"volume_Å3_per_atom": 36.99, "density_g_per_cm3": 4.45, "formation_energy_eV_per_atom": -2.394, "band_gap_eV": 4.2, "least_direct_gap_eV": 4.2, "magnetic_order": "none"}, "structure": {"cell": {"a": 8.52, "b": 5.098, "c": 10.221}, "sites": [["Ba", "4c", 0.2476, 0.25, 0.1158], ["Br", "4c", 0.0257, 0.25, 0.8319], ["Br", "4c", 0.1431, 0.25, 0.4279]], "relaxed_in": "vdW-DF2", "starting_structure": "a measured one from the Crystallography Open Database", "before_relaxation": {"space_group": "Pnma", "cell": {"a": 8.276, "b": 4.956, "c": 9.919}, "sites": [["Ba", "4c", 0.2447, 0.25, 0.1149], ["Br", "4c", 0.0284, 0.25, 0.8401], ["Br", "4c", 0.1422, 0.25, 0.4272]]}}, "measured": ["Measured at an unlisted temperature: a = 8.276 Å, b = 4.956 Å and c = 9.919 Å (Brackett et al., Journal of Physical Chemistry 67, 2132, 1963; COD 1527183). The relaxed volume is 9.1% larger. In the measured cell, the relaxed fractional coordinates put every atom within 0.09 Å of its measured place."], "notes_on_the_results": {"notes": ["Relaxed BaBr₂: space group Pnma, 12 atoms in the primitive cell, 36.99 Å³ per atom, 4.45 g/cm³", "Neighbours: Ba has 9 Br at 3.31 to 3.89 Å. Br1 has 5 Ba (1 at 3.46, 2 at 3.49 and 2 at 3.89 Å). Br2 has 4 Ba (1 at 3.31, 2 at 3.32 and 1 at 3.40 Å).", "Formation energy: −2.394 eV per atom, from bcc Ba (space group Im-3m) and solid Br₂ (space group Cmce).", "Magnetism: no moments survive from a start with parallel spins.", "Band gap (vdW-DF2): 4.20 eV, direct, at Γ."]}, "run_times": {"this_calculation": ["VASP, vdW-DF2 single point (12 atoms, 12 k-points, spin-polarised, light settings): 57 s on 16 vCPUs (AMD EPYC).", "The learned potential PET-OMat, finite-difference Hessian to precondition DFT's relaxation, 2 runs (12 atoms): 9 to 12 s each on 4 vCPUs (AMD EPYC).", "VASP, vdW-DF2 relaxation, 2 runs (12 atoms): 3.7 min (12 k-points, 5 steps) and 5.0 min (54 k-points, 3 steps) on 16 vCPUs (Intel Xeon).", "VASP, vdW-DF2 single point with band energies (12 atoms, 24 k-points, bands at 67 k-points): 2.9 min on 16 vCPUs (Intel Xeon).", "Together these used 3.4 vCPU-hours."]}}